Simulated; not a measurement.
{"formula": "Er(OH)2Br", "space_group": "P2_1/m", "property": "refractive index and optical absorption", "method": {"name": "r²SCAN+rVV10 by independent particles, moved to HSE06's gap, without excitons, local fields, phonons or spin–orbit coupling", "program": "our DFT code", "known_error": "We have no test with 4f electrons held in the core, and in our tests on 54 other crystals with direct gaps over 1.2 eV, it missed the refractive index measured below the gap by 3% on average."}, "notes": ["Local fields would lower the index and the absorption most for light polarised perpendicular to its layers. In our tests on four layered semiconductors, that index less the one within the layers was 0.2 to 0.6 too high, so a large birefringence may be half the real one, and a small one many times too small or of the wrong sign. The 4f electrons of Er are held in the core, so every transition from or to them is missing, and the real crystal can absorb light below these onsets.", "The remaining notes are on the crystal's structure and ground state.", "Er is calculated as trivalent, with its 4f electrons held in the core, so their moment and levels are left out. Its PAW file is pslibrary's, regenerated with an added f projector that was set by agreement with VASP.", "The gap in r²SCAN+rVV10 is usually too narrow, but the 4f levels that are left out, above all Pr's and Tb's, can really lie inside a wide gap, and make the real one narrower still."], "values": {"refractive_index_at_long_wavelengths": 1.89, "electronic_permittivity": 3.56, "refractive_index_at_589_nm": 1.92, "refractive_index_at_589_nm_by_polarisation": {"nearly perpendicular to the bc plane": 1.86, "along b": 1.93, "at 5° from c": 1.96}, "birefringence_at_long_wavelengths": 0.093, "birefringence_at_589_nm": 0.098, "abbe_number": 43, "onset_of_direct_absorption_at_1_per_μm_eV": 5.84, "onset_above_band_gap_eV": 0.6, "onset_of_direct_absorption_at_10_per_μm_eV": 6.21, "direct_absorption_at_589_nm_per_μm": 0, "efficiency_of_an_ideal_solar_cell_0.5_μm_thick_by_direct_absorption_percent": 0.0}, "structure": {"cell": {"a": 6.164, "b": 3.61, "c": 6.844, "beta": 106.14}, "sites": [["Er", "2e", 0.217, 0.25, 0.3974], ["O", "2e", 0.0459, 0.25, 0.6538], ["O", "2e", 0.6059, 0.25, 0.4165], ["H", "2e", 0.1382, 0.25, 0.794], ["H", "2e", 0.6222, 0.25, 0.2797], ["Br", "2e", 0.7244, 0.25, 0.9265]], "relaxed_in": "r²SCAN+rVV10", "starting_structure": "a calculated one, made by putting other elements into a structure from the Materials Project or the Crystallography Open Database and relaxing it with the learned potential PET-OMat"}, "ground_state": {"method": "r²SCAN+rVV10", "program": "our DFT code", "energy_above_hull_meV_per_atom": 0, "magnetic_order_without_4f_moments": "none"}, "notes_on_the_results": {"notes": ["Every transition is moved up by 0.83 eV, which makes the least direct gap 5.24 eV, as in HSE06. That is also its band gap.", "The transition across r²SCAN+rVV10's least direct gap, at Γ, is forbidden or nearly so: its Kane energy 2|p|²/m is under 0.01 eV. The first transition at that point whose mean Kane energy is 1 eV or more lies 0.59 eV higher.", "Direct absorption that is under 1 per μm, but can still matter in a thick piece, begins at the least direct gap of 5.24 eV.", "Some polarisation reaches 1 per μm at 5.68 eV, and at 6.34 eV all of them do, a spread of 0.66 eV. The first polarisation lies along b and the last nearly perpendicular to the ab plane, 90° apart.", "Up to 12 eV, the mean ε₂, smoothed by 0.1 eV, has peaks of 5.6 at 8.8 eV and 5.0 at 10.1 eV.", "The onsets share the error of HSE06's gap. In our tests on crystals other than halides to which it gave 4 to 6 eV, HSE06 missed 14 measured band gaps by 0.4 eV on average, nearly always too narrow, and 28 edges of absorption by as much, either way."]}, "run_times": {"this_property": ["Our DFT code, HSE06 single point with band energies (12 atoms, 45 k-points, bands at 3 k-points): 41 s on 16 vCPUs (Intel Xeon).", "Our DFT code, r²SCAN+rVV10 single point with independent-particle optics (12 atoms, 120 k-points, 60-point k-mesh for the optics, 76 bands, k·p interpolation between the k-points): 43 s on 4 vCPUs (Intel Xeon).", "Our DFT code, r²SCAN+rVV10 single point with independent-particle optics (12 atoms, 120 k-points, 1 k-point for the optics, 31 empty bands): 22 s on 4 vCPUs (Intel Xeon).", "Together these used 15 vCPU-minutes."]}}